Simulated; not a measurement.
{"formula": "NiFe2O4", "space_group": "Imma", "property": "lattice thermal conductivity", "of": {"temperature_K": 300}, "method": {"name": "the phonons' Boltzmann equation with three-phonon, four-phonon and isotope scattering but none by spins, and wave-like tunnelling between branches, on forces from r²SCAN+U", "program": "The DFT code, phono3py 4.13 and FourPhonon 1.3, with our own scripts for the force constants", "known_error": "In our test of r²SCAN near 300 K on 44 crystals that are bonded in three dimensions, it lay typically 13% above single crystals' measured values and 50% above polycrystals', and one in ten was off by a factor of 2. None of those was a metal or a magnet, or held hydrogen."}, "notes": ["The conductivity is a mean over directions, for the perfect lattice as it is at 0 K, whether or not that survives to this temperature.", "The force constants were fitted to the forces in 100 randomly displaced supercells, with Born charges found by perturbation theory with PBEsol+U, on the crystal as relaxed in that, with a U of 3.5 eV on Fe and 6.2 eV on Ni.", "The forces are those of the ferrimagnetic state that was calculated, at 0 K. Heat that the spins carry is left out, and so is their scattering of phonons. That scattering would lower the lattice's part, above all where the spins are disordered. In our test at 300 K, MnF₂, MnO and MnTe, and NiO and Fe₂O₃ with a U, came out at 0.7 to 1.4 times their measured conductivities, but Cr₂O₃ at 3.4 times.", "The strongest bonds set the cubic forces' share, which says little of a loosely held atom.", "The carriers' medians are weighted by the heat that each mode carries, and that of the free path needn't be the product of the other two. These medians follow whichever modes still carry the heat, so more scattering can raise them.", "Branches are counted from the lowest at each wavevector.", "The phonons' mesh has 490 wavevectors, and a listed mode's share of the heat is that of all its equivalent wavevectors together. The modes nearest Γ also stand for the longer waves that the mesh misses, so their shares, and those of the lowest frequencies, depend on the mesh.", "Tunnelling between branches is in the conductivity, and is left out of the shares of the heat and of the medians.", "The crystal is taken as perfectly ordered, and any mixing of its elements on one kind of site, as in a solid solution, would usually lower the conductivity, and greatly if their masses differ widely.", "An element's sites are numbered in the order in which the structure lists them.", "The heat capacity and the diffusivity too are the vibrations' alone.", "Wavevectors q are in the reciprocal axes of the conventional cell.", "The remaining notes are on the crystal's structure and ground state.", "In our tests on oxides, the gap in r²SCAN with a U missed measured ones by 0.5 eV on average, and was about as often too wide as too narrow.", "r²SCAN+U can choose the wrong magnetic order, or give one to a crystal that really has none."], "structure": {"cell": {"a": 5.931, "b": 5.904, "c": 8.333}, "sites": [["Ni", "4a", 0, 0, 0], ["Fe", "4c", 0.25, 0.25, 0.25], ["Fe", "4e", 0, 0.25, 0.6211], ["O", "8h", 0, 0.0145, 0.2481], ["O", "8i", 0.2411, 0.25, 0.0095]], "relaxed_in": "r²SCAN+U (U = 2.4 eV on Ni and 2.5 eV on Fe)", "starting_structure": "a calculated one from the Materials Project"}, "values": {"conductivity_W_per_m_K": 29, "conductivity_by_axis_W_per_m_K": {"a": 30, "b": 29, "c": 28}, "isotopically_pure_conductivity_W_per_m_K": 29, "conductivity_in_100_nm_grains_W_per_m_K": 12, "conductivity_by_axis_within_one_100_nm_grain_W_per_m_K": {"a": 13, "b": 11, "c": 11}, "frequency_below_which_heat_is_carried_in_100_nm_grains_cm-1": {"50%": 112, "90%": 272}, "percent_of_heat_by_the_lowest_three_branches_in_100_nm_grains": 69, "lattice_thermal_diffusivity_mm2_per_s": 9.5, "isochoric_heat_capacity_MJ_per_m3_K": 3.05, "heat_carriers": {"median_free_path_nm": 180, "median_speed_km_per_s": 3.9, "median_lifetime_ps": 36, "percent_of_heat_capacity_that_carries_half_the_heat": 0.47}, "frequency_below_which_heat_is_carried_cm-1": {"50%": 71, "90%": 177}, "percent_of_heat_by_frequency_cm-1": {"0 to 50": 29, "50 to 75": 22, "75 to 100": 18, "100 to 125": 10, "125 to 150": 7, "150 to 175": 2, "175 to 200": 2, "200 to 225": 1, "225 to 250": 2, "over 250": 5}, "percent_of_heat_by_branch": {"1": 23, "2": 40, "3": 24, "4": 1, "5": 1, "6": 1, "7 to 42": 10}, "modes_that_carry_the_most_heat": [{"branch": 2, "at": "q = (0, 1/7, 0)", "equivalent_wavevectors": 2, "frequency_cm-1": 33, "speed_km_per_s": 4.0, "lifetime_ps": 380, "percent_of_heat": 4.7}, {"branch": 1, "at": "q = (0, 0, 1/5)", "equivalent_wavevectors": 2, "frequency_cm-1": 32, "speed_km_per_s": 3.9, "lifetime_ps": 360, "percent_of_heat": 4.2}, {"branch": 3, "at": "q = (0, 1/7, 0)", "equivalent_wavevectors": 2, "frequency_cm-1": 60, "speed_km_per_s": 7.3, "lifetime_ps": 95, "percent_of_heat": 3.8}, {"branch": 2, "at": "q = (1/7, 0, 0)", "equivalent_wavevectors": 2, "frequency_cm-1": 32, "speed_km_per_s": 4.0, "lifetime_ps": 300, "percent_of_heat": 3.6}, {"branch": 2, "at": "q = (1/7, 1/7, 0)", "equivalent_wavevectors": 4, "frequency_cm-1": 47, "speed_km_per_s": 4.0, "lifetime_ps": 180, "percent_of_heat": 3.6}, {"branch": 2, "at": "q = (1/7, 1/7, 1/5)", "equivalent_wavevectors": 8, "frequency_cm-1": 57, "speed_km_per_s": 4.0, "lifetime_ps": 98, "percent_of_heat": 3.5}, {"branch": 2, "at": "q = (0, 0, 1/5)", "equivalent_wavevectors": 2, "frequency_cm-1": 33, "speed_km_per_s": 4.0, "lifetime_ps": 280, "percent_of_heat": 3.4}, {"branch": 1, "at": "q = (1/7, 1/7, 0)", "equivalent_wavevectors": 4, "frequency_cm-1": 46, "speed_km_per_s": 3.9, "lifetime_ps": 170, "percent_of_heat": 3.4}], "heat_capacity_weighted_anharmonic_linewidth_percent_of_frequency": 1.2, "cubic_forces_at_classical_thermal_displacements_percent_of_harmonic": 18, "four_phonon_percent_of_heat_carrying_phonons_scattering": 4, "tunnelling_percent_of_conductivity": 2}, "measured": ["Measured on NiFe2O4 (inverse spinel, Fd-3m): thermal conductivity 3.8 W/(m K) (298 K, approximate value).", "Measured on Fe2NiO4 (Fd-3m): thermal conductivity 12.3 W/(m K) (polycrystal, 93.3% dense, 300 K, laser flash diffusivity)."], "ground_state": {"method": "r²SCAN+U", "program": "dft", "energy_above_hull_meV_per_atom": 0, "magnetic_order": "ferrimagnetic"}, "notes_on_the_results": {"notes": ["The conductivity would be 4% higher without four-phonon scattering, and unchanged in the relaxation-time approximation.", "Our own correction for the longest sound waves, which phono3py's mesh samples poorly, gives 19% of the conductivity.", "The grains' walls are taken to scatter every phonon. The conductivity in grains includes 0.47 W/(m K) of tunnelling, which was calculated again with the walls' scattering added to the modes' widths. The values by axis within one grain include tunnelling.", "By the fitted force constants, the lowest optical mode at Γ is 149 cm⁻¹, with 67% of its kinetic energy on Fe (67% on Fe1) and 25% on Ni; and the lowest mode of the waves that double the cell, at q = (0, 1/2, 1/2), is 99 cm⁻¹, with 55% of its kinetic energy on Fe (38% on Fe1 and 17% on Fe2), 25% on O (14% on O2 and 12% on O1) and 19% on Ni. A mode can be low because its atoms are heavy, so these shares needn't show which atom is held most loosely.", "A separate calculation of its harmonic spectrum, by frozen waves, found no imaginary mode at its own wavevectors."]}, "run_times": {"this_property": ["Drawing of randomly displaced supercells: 2 s on 4 vCPUs (Intel Xeon).", "r²SCAN+U single point, 37 runs (spin-polarised): from 44 s (56 atoms, 9 k-points) to 7.0 min (56 atoms, 12 k-points) on 4 vCPUs, summing to 76 min.", "r²SCAN+U single point, 6 runs (70 atoms, spin-polarised): from 4 s (12 k-points) to 6 s (32 k-points) on one H100 GPU, summing to 27 s.", "r²SCAN+U single point, 61 runs (spin-polarised): from 14 s to 67 s (both of those: 56 atoms, 9 k-points) on 16 vCPUs, summing to 31 min.", "PBEsol+U single point, 2 runs (14 atoms, spin-polarised): 8 s (4×4×4 k-mesh) and 36 s (300 k-points) on 4 vCPUs (Intel Xeon).", "PBEsol+U relaxation (14 atoms, 4×4×4 k-mesh, spin-polarised, 5 steps): 13 s on 4 vCPUs (Intel Xeon 6975P-C).", "PBEsol+U single point with band energies (14 atoms, 300 k-points, bands at 93 k-points, spin-polarised): 26 s on 4 vCPUs (Intel Xeon 6975P-C).", "PBEsol+U single point with band energies (14 atoms, 300 k-points, bands at 4 k-points, spin-polarised): 5 s on 16 vCPUs (AMD EPYC).", "PBEsol+U DFPT permittivity and Born charges with their ground state (14 atoms, 5×5×5 k-mesh, 6×6×6 k-mesh for the field's response in a reduced basis, spin-polarised): 3.1 min on 16 vCPUs (AMD EPYC).", "phono3py and FourPhonon, phonon Boltzmann transport with three-phonon scattering and randomly sampled four-phonon processes, after a fit of force constants to given forces (14 atoms, 490 three-phonon q-points): 4.6 min on 16 vCPUs (AMD EPYC).", "Together these used 16 vCPU-hours and 27 s of an H100."]}}